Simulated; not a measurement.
{"formula": "KAuS5", "space_group": "Ibam", "property": "point defect", "of": {"defect": "Cl on S's site", "site": ["S", "8j", 0.0669, 0.161, 0]}, "method": {"name": "r²SCAN supercell at one k-point, searched from several starting structures in PBEsol, corrected for its size, and set against HSE06's band edges", "program": "VASP 6.6.1, with our DFT code for the band edges and the permittivity, and pydefect 0.10.1 for the correction"}, "notes": ["Cl₂ is taken as no richer than at 1000 K and 1 bar, and all else is at 0 K.", "Each charge's spin was chosen at a k-point that splits degenerate levels, and in PBEsol unless another came close there, so a higher one may be the true one. Only the nearest neighbours are listed, so longer bonds may be left out. HSE06 often makes so wide a gap too narrow, by a few tenths of an eV or, in the widest, by over 2 eV, so levels may lie further from one edge or both than is given, and one just inside the true gap may be missed. The edges' error also passes into the formation energies of charged states, and of those with a shallow or localised carrier.", "The remaining notes are on the crystal's structure and ground state.", "The gap in r²SCAN is typically 20 to 30% too narrow, by our tests."], "values": {"host_band_gap_eV": 2.62, "stable_charges": [1, 0, -1], "transition_levels": [{"charges": "+1/0", "above_valence_band_eV": 0.9, "below_conduction_band_eV": 1.72}, {"charges": "0/-1", "above_valence_band_eV": 1.7, "below_conduction_band_eV": 0.92}], "formation_energy_with_fermi_level_at_valence_band_top_eV": {"+1": 1.25, "0": 2.15, "-1": 3.84}, "formation_energy_with_fermi_level_in_mid_gap_eV": 2.15, "growth_for_these_energies": {"favours_the_defect": "most", "chemical_potentials_from_elements_at_0_K_eV": {"Cl": -1.87, "S": 0.0}, "in_equilibrium_with": ["elemental S", "solid AuS from our own calculations", "solid KCl from the Materials Project"]}, "unpaired_electrons": {"+1": 0, "0": 1, "-1": 2}, "capture_of_a_carrier": {"charge_before": -1, "captures": "hole", "zero_phonon_line_eV": 1.69, "relaxation_energy_eV": 0.57, "mean_phonon_energy_meV": 11, "huang_rhys_factor": 53.7, "classical_barrier_to_nonradiative_capture_eV": 0.56, "emission_peak_if_radiative_eV": 1.13, "emission_width_at_300_K_eV": 0.41}}, "structure": {"cell": {"a": 8.463, "b": 10.869, "c": 15.601}, "sites": [["K", "4a", 0, 0, 0.25], ["K", "4d", 0.5, 0, 0], ["Au", "8g", 0, 0.3633, 0.25], ["S", "8j", 0.0669, 0.161, 0], ["S", "16k", 0.2006, 0.3608, 0.1493], ["S", "16k", 0.2086, 0.1795, 0.1072]], "relaxed_in": "r²SCAN", "starting_structure": "a measured one from the Crystallography Open Database"}, "ground_state": {"method": "r²SCAN", "program": "our DFT code", "energy_above_hull_meV_per_atom": 0, "magnetic_order": "none"}, "notes_on_the_results": {"notes": ["Charges from +1 to −1 were calculated, in a supercell of 56 atoms whose images lie 10.4 Å apart. There, at one mean-value k-point, away from Γ, VASP relaxed 16 defect structures with PBEsol, and then, with r²SCAN, the best at each charge that the defect held. A relaxation stops, often at its first step in the second functional, once it is predicted to gain under 4 meV more in the first or 8 meV in the second, and that gain is counted. One that runs out of steps may have up to 50 meV left. The size correction (after Kumagai and Oba) uses a static permittivity of 5.6 to 8.1 by axis. Of three sites it is on the one that is lowest at a charge of +1, by 0.03 and 0.66 eV in PBEsol. Its other charges were started only there, and on another site its levels may differ.", "Aligned by the mean electrostatic potential, HSE06's valence-band top lies 0.36 eV below r²SCAN's, and its conduction-band bottom 0.26 eV above r²SCAN's, whose gap is 2.00 eV with the supercell's settings. These values leave out spin–orbit coupling, which narrows the ground state's gap by 0.06 eV. Unless it is said below, a deep level stays put while those edges move, so its depth changes by that edge's shift.", "At a charge of +1, it has 1 S at 2.36 Å, where S had 2 S at 2.07 Å (of which 1 S is now 3.06 Å away), and lies 0.4 Å off the site, and one S atom has moved 0.9 Å away from the defect's site. At a charge of 0, with one unpaired electron and 63% of the atoms' spin on one S and one Au, it has 1 S at 2.22 Å, where S had 2 S at 2.07 Å (of which 1 S is now 3.35 Å away), and lies 0.7 Å off the site, and 2 S atoms have moved 0.6 to 0.7 Å away from the defect's site. At a charge of −1, with two unpaired electrons and 61% of the atoms' spin on two S and two Au, it has 4 K at 3.11 to 3.64 Å and 3 S at 3.23 to 3.40 Å, where S had 2 S at 2.07 Å, and lies 0.4 Å off the site, and 2 S atoms have moved 0.9 to 1.1 Å away from the defect's site.", "At a charge of −1 the defect can capture a hole from the valence-band top, which frees 1.69 eV. The atoms then move, by 10.6 amu^½ Å in mass-weighted distance, and give 0.57 eV to phonons, so the emission peaks at 1.13 eV. Of that relaxation, 0.07 eV is the correction for the cell's size, mostly for the ions' polarisation beyond it. The motion and its forces are only those within the cell. By the forces that set off that motion, the phonons' mean energy is 11 meV, and so the Huang–Rhys factor is 54. That makes the band 0.18 eV wide at half its height in the cold, and 0.41 eV at 300 K. The two states' parabolas cross 0.56 eV up, which is the classical barrier to capture without light. Any error in HSE06's gap passes into these energies. Stiff modes rule the phonons' mean energy, so the Huang–Rhys factor is a lower bound. In our tests in GaN, this method's emission peaks were 0.15 to 0.9 eV too low."], "on_the_method": {"known_error": "Twenty donors' levels were 0.15 eV from measured ones on average, but the seven deeper than 0.1 eV were 0.4 off and the worst 1.4; formation energies were 0.5 eV off for Schottky and Frenkel pairs, nearly all in halides, and a like calculation of neutral oxygen vacancies was 0.8 eV off."}}, "run_times": {"this_property": ["Our DFT code, r²SCAN single point (28 atoms, 16 k-points): 8 s on 4 vCPUs (AMD EPYC).", "Our DFT code, HSE06 single point (28 atoms, 16 k-points): 84 s on 32 vCPUs (Intel Xeon).", "Our DFT code, r²SCAN single point with band energies (28 atoms, 36 k-points, bands at 4 k-points): 13 s on 16 vCPUs (Intel Xeon).", "Our DFT code, r²SCAN DFPT Γ-point phonons, permittivity and Born charges with their ground state (28 atoms, 24 k-points, further k-points of its own for the field's response): 2.3 min on 16 vCPUs (AMD EPYC).", "pydefect, finite-size charge corrections, 16 runs: 2 to 3 s each on 4 vCPUs, summing to 38 s.", "Its runs, timed or not, include those on the perfect crystal, and any on an element, but not those behind its hull of competing phases."]}}